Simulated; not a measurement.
{"title": "Selective deposition: Ru(chd)(CO)₃ [tricarbonyl(1,3-cyclohexadiene)ruthenium] on a layer of the inhibitor aniline on bare Ru(0001)", "layer": {"each_molecule_binds_by": "aniline → C₆H₆N* + ½ H₂", "molecules_in_the_full_cell": 3, "molecules_per_nm2": 1.9, "note": "The layer is taken as given here, whether or not it would form and last at a process's temperature."}, "notation": "A star marks what is bound to the surface, and an inhibitor's group is written as its formula in square brackets.", "series": [{"series": "Selective deposition: Ru(chd)(CO)₃ [tricarbonyl(1,3-cyclohexadiene)ruthenium] on a layer of aniline on each surface", "what_changes": "the surface"}, {"series": "Selective deposition: each precursor on a layer of aniline on bare Ru(0001)", "what_changes": "the precursor"}, {"series": "Selective deposition: Ru(chd)(CO)₃ [tricarbonyl(1,3-cyclohexadiene)ruthenium] on a layer of each inhibitor on bare Ru(0001)", "what_changes": "the inhibitor"}], "method": {"slab": "The slab was cut from the bulk crystal, with 4 atomic layers. The lowest 2 are held at the bulk's places. Its pattern was then repeated in a wider cell. Learned potentials proposed the layer's packing. For this record DFT relaxed all but the 50 held atoms of the slab's 139 (Ru₁₀₀C₁₈H₁₈N₃), in a periodic cell of 13.49 by 13.49 Å at 120° (1.57 nm²) that is 27.5 Å high. Those atoms and that height are the full layer's.", "dft": "Plane-wave PAW DFT, with a cutoff of 540 eV (around which the plane waves fade out), a 2×2 mesh of k-points shifted from Γ by 0.5 and 0.5 of a step, Gaussian smearing of 0.2 eV and a dipole correction. Each gas is one molecule in a box, at the same cutoff. Structures were converged on r²SCAN+rVV10's own forces, to 0.05 eV/Å, or at worst 0.1, unless a doubt says otherwise, by our optimiser, in which a learned potential only chooses the next point. Each energy is then a single point with a search for lower electronic states, magnetic ones included. The values in optB88-vdW and rev-vdW-DF2 are such single points on r²SCAN+rVV10's structures, and not those methods' own minima or saddles.", "search": "The structures were proposed by the potential PET-MAD (PET-MAD-S 1.6, learned from r²SCAN without spin), with D3(BJ) added. For binding, the whole precursor was dropped on the layer from up to 32 starts, and the lowest were briefly annealed with the layer. A reaction's own start counts as bound too, unless the potential's way in to it has a hump that would hinder it. A lower start behind such a hump is noted, or listed as a reaction if it binds by over 1.8 eV. Each search's energies count from the lowest, in DFT, of a few forms of the layer alone, among them any lower one that it had itself made. These reactions were searched, unless a note says otherwise: the sort that is fastest on the clean face and up to two others, at the roomiest places that the layer leaves, and the likeliest of a few sorts of attack on the inhibitor. For each, the precursor was lowered into the layer from up to 32 starts, held with its bonds half made, and annealed. The lowest structures were climbed to saddles, or scanned along those bonds. Where the top was low, the precursor was also drawn back out by stages, to look for a higher point on its way in. DFT then converged the best path's top and its products, but didn't follow the path between them. A saddle has a negative curvature in DFT along the reacting bonds, and may have soft unstable motions besides. Where none was reached, the top is a structure that springs held, without the springs' energy, which can lie above or below the true saddle. Where the way in has a top too, the values are for the one whose free energy at 500 K is estimated to be higher, and each rate takes whichever is higher by its own method and temperature. A second learned potential also annealed some of the best structures, and its structure is used where DFT found that clearly lower. A lower pose or path, or another reaction altogether, may exist.", "states": "All of these are r²SCAN+rVV10's, unless a key names another method. An atom's number is its place in the cell, and a bonded neighbour is any atom within about 1.3 times the sum of the covalent radii, which at a saddle can be a mere contact. Energies count from the surface before the step, with any arriving gas far away. The dipole is the whole cell's, and is positive where its positive end is on top. The room above a site is the mean distance to the inhibitors' nearest heavy atom from points 1.5, 3 and 4.5 Å above it, each counted up to 6 Å. Positions are those of the precursor and the atoms that hold it, with the vacuum along +z.", "rates": "Rates are by transition-state theory, from each named method's energies on r²SCAN+rVV10's structures, with a value for each temperature. The spread is the range of the methods' logarithms. rev-vdW-DF2 and optB88-vdW are close kin, so their agreement shows little. Gases are ideal, with their translation, rigid rotation, symmetry number and spin. Estimated vibrations come from a rule of ours, which turns a gas's rigid motions into soft vibrations and is fitted to calculated ones, so their prefactors are only typical ones. On 919 calculated states, most of them outside that fit, it misses the free energy's thermal part by 12% on average (about 13-fold in a rate at 280 °C), and by far more with bulky ligands, so it's shifted to match a like calculated state where there is one. For a bulky precursor that is bonded or reacting on an insulator's layer, that shift instead comes from fits of ours to how tightly its structure is held, made on about 4,000 calculated states. With each face left out in turn, they miss those states' thermal part by 5% on average (about threefold in a rate at 250 °C). They're less sure in the most crowded states, and at a top that is no saddle. On a conductor's layer the same fits are used, and are less sure, since they were made on insulators. They're corrected there by half of their mean miss on the clean face, for that precursor or else for others. Every site is taken to cover 0.2 nm², to match the calculated one, to ignore its neighbours and to trap each molecule that strikes it while it's empty. Desorption follows from that by detailed balance. “At once” marks a constant over kT/h, about 10¹³ s⁻¹, where this theory fails and no spread is given. A reaction's rate is how fast an unreacted site is converted for good, if that were its only reaction. A product can fall back until its by-product leaves, or until a further step uses it up, which is assumed to take a second. Only the time that a site spends unreacted is counted, so a rate can exceed that step's. A reaction with no barrier, whose product lies below the bound molecule, is taken straight from the gas, with no wait as that molecule, so its rate is an upper limit. The rate includes the wait for a molecule, so it can't exceed the collisions, and methods that all reach that limit may still differ on the barrier. Tunnelling, other conformers and a weakly bound molecule's free gliding are left out, so the spread isn't the whole error. These are single steps on an ideal face, and not rates of growth."}, "known_errors": ["This method's transition states missed our check against measurements: r²SCAN+rVV10 put 18 of 19, mostly of small molecules on silicon and metals, lower against the gas than experiments do, and was off by 0.38 eV on average (76% of their mean size, or 3.7 decades in a rate at 250 °C), and rev-vdW-DF2 by 0.30 eV (59%). A second check judged r²SCAN+rVV10's mean errors by pass marks that we fixed beforehand. Its measurements are mostly of small molecules, and its desorptions mostly of weakly bound ones, near 200 K. The 55 free-energy barriers to desorption from metals were 22% off, mostly too high, which passes, but is no better than guessing one value for all (rev-vdW-DF2 was 30% off, mostly too low, and misses). Without Au and Ag r²SCAN+rVV10's error is 32%, which would miss. The 31 on bare oxides and graphite were 18% off, which passes (rev-vdW-DF2 was 29% off, and misses). The 20 prefactors of desorption were 1.5 decades off, mostly too high, which only just passes, but is no better than guessing one value for all. The 16 free-energy barriers to a first reaction on metals were 26% off, mostly too low, which misses (rev-vdW-DF2 was 26% off, mostly too low, and misses). The 14 free-energy barriers to a layer's decomposition on metals were 51% off, mostly too high, which misses, and is no better than guessing one value for all (rev-vdW-DF2 was 50% off, and misses). The worst was four times too high, in a perfect layer that left its fragments no free site, and 3 more layers gave no value. The 10 chances that a precursor reacts at a collision were 4.2 decades off, too high in 8, which misses, and is no better than guessing one value for all (rev-vdW-DF2 was 4.0 decades off, too high in 8, and misses). About half of those references are our estimates from the dose that saturates a face, whereas the calculation is for its best site. The 12 chances that H₂ or CH₄ reacts at a collision with a metal were 1.6 decades off, too high in 12, which passes (rev-vdW-DF2 was 1.0 decades off, too high in 10, and passes). The 43 full layers' densities were 27% off, which misses. On metals the outcome was right for 42 of 43 molecules that react on heating, and 18 of 27 that leave whole, which misses. Another 5 of its slowest cases hadn't ended. No rate was checked for a precursor of Mo, Ru or Hf, on a native oxide, or for any precursor on a layer.", "The layer is one packing in a small periodic cell, on an ideal slab, and a missing molecule repeats in every cell. A real layer has a range of gaps, and boundaries and dirt, and can spread aside to make room. A co-reactant can also change it, as by hydrolysing a silane's remaining ligands. So these numbers don't say whether a real film grows. No barrier in a layer has been checked against a measurement.", "Forty cases on layers were searched again, from another seed and with twice the effort. In r²SCAN+rVV10, 76 bound states moved by 0.06 eV on average (5% of the binding), and three were lower by 0.2 to 0.9 eV. 126 reactions' tops moved by 0.15 eV (13% of their mean distance from the gas's level): 12 were lower by 0.2 to 1.3 eV, and 14 higher by 0.2 to 1.0. So the fastest rate at 250 °C moved over a hundredfold on 17 of 75 faces. Both searches share their potentials and their rules for sites, and can miss the same path.", "Outside the rates, energies are electronic ones, extrapolated to no smearing, with no zero-point, thermal or entropy terms and no spin–orbit coupling. They hold for this slab and coverage, and the slab's size wasn't varied for this case.", "These are calculated steps on ideal slabs, and no forecast of whether or where a film grows, even where the methods agree. A rule that we built on such steps called 22 of 50 published cases of selective deposition rightly (44%), where always saying “no selectivity” gets 25."], "on_the_full_layer": {"the_layer_alone": {"room_above_the_roomiest_site_Å": 3.2, "work_function_eV": 3.72, "dipole_e_Å": 1.22}, "binding": {"value": {"quantity": "adsorption energy of the whole precursor, which is negative where it binds", "eV": {"r²SCAN+rVV10": -0.92, "optB88-vdW": -0.96, "rev-vdW-DF2": -0.74}, "agreement": "The slab's 3 methods with dispersion agree on the sign, and span 0.22 eV, or 24% of r²SCAN+rVV10's value."}, "held_by": "no bond or hydrogen bond, going by distances", "shortest_distances_Å": {"its H to the face's Ru": 2.45}, "height_of_its_Ru_above_the_undisturbed_layer's_highest_heavy_atom_Å": 2.9, "bader_charge_of_the_bound_molecule_e": -0.08}, "reactions": [{"sort": "scission of its Ru–CO bond", "equation": "Ru(chd)(CO)₃ → Ru(chd)(CO)₂* + CO*"}, {"sort": "the reaction of a pose as DFT relaxed it", "equation": "Ru(chd)(CO)₃ → its products* (Ru–C parted)", "outcome": "A pose that the learned potential had reached from the gas, with springs keeping the precursor whole, reacted as DFT relaxed it. No barrier before that pose was searched for.", "values": [{"quantity": "reaction energy with all the products on the surface, from the layer and the gas apart", "eV": {"r²SCAN+rVV10": -3.8, "optB88-vdW": -3.08, "rev-vdW-DF2": -3.18}, "agreement": "The slab's 3 methods with dispersion agree on the sign, and span 0.72 eV, or 19% of r²SCAN+rVV10's value."}], "states": [{"state": "the products on the surface", "energy_eV": -3.8, "height_of_its_Ru_above_the_undisturbed_layer's_highest_heavy_atom_Å": 0.2, "bonded_neighbours_Å": {"Ru140": "C159 2.10, C155 2.11, C144 2.17, C145 2.17, C146 2.25, C143 2.26, C157 2.35, Ru77 2.71, Ru97 2.78, Ru98 2.98"}, "bader_charges_e": {"Ru140": 0.64}, "work_function_eV": 3.74, "dipole_e_Å": 1.18}]}], "not_searched": ["No further reaction was searched, since in the learned potential the precursor reacts freely with the face itself."], "rates": {"celsius": [150, 250, 350], "gas_pressure_Pa": 10, "log10_collisions_with_a_site_per_second": [4.2, 4.2, 4.1], "the_whole_molecule": {"vibrations": "estimated", "entropy_of_adsorption_J_per_mol_K_at_250_C_and_1_bar": -194, "desorption": {"log10_prefactor_per_second_at_250_C": 18.1, "arrhenius_activation_energy_eV_at_250_C": {"r²SCAN+rVV10": 0.81, "rev-vdW-DF2": 0.62, "optB88-vdW": 0.85}, "log10_rate_constant_per_second": {"r²SCAN+rVV10": [8.4, 10.3, 11.5], "rev-vdW-DF2": [10.6, 12.1, 13.0], "optB88-vdW": [7.9, 9.9, 11.2], "spread": [2.7, 2.2, 1.8]}}, "log10_share_of_sites_taken_if_it_did_not_react": {"r²SCAN+rVV10": [-4.2, -6.1, -7.4], "rev-vdW-DF2": [-6.4, -7.9, -8.9], "optB88-vdW": [-3.7, -5.7, -7.0], "spread": [2.7, 2.2, 1.9]}}, "reactions": [{"equation": "Ru(chd)(CO)₃ → Ru(chd)(CO)₂* + CO*"}, {"equation": "Ru(chd)(CO)₃ → its products* (Ru–C parted)", "note": "No barrier was found on the path to its product, so its rate is an upper limit.", "vibrations": "estimated", "log10_rate_per_site_per_second_if_it_were_the_only_reaction": {"r²SCAN+rVV10": [4.2, 4.2, 4.1], "rev-vdW-DF2": [4.2, 4.2, 4.1], "optB88-vdW": [4.2, 4.2, 4.1], "spread": [0.0, 0.0, 0.0]}}]}}, "on_the_layer_with_one_molecule_missing": {"the_layer_alone": {"room_above_the_roomiest_site_Å": 4.9, "work_function_eV": 4.07, "dipole_e_Å": 0.94}, "binding": {"value": {"quantity": "adsorption energy of the whole precursor, which is negative where it binds", "eV": {"r²SCAN+rVV10": -4.49, "optB88-vdW": -3.6, "rev-vdW-DF2": -3.84}, "agreement": "The slab's 3 methods with dispersion agree on the sign, and span 0.89 eV, or 20% of r²SCAN+rVV10's value."}, "held_by": "bonding of its C to the face's Ru, bonding of its Ru to the face's Ru, bonding of its O to the face's Ru and hydrogen bonding of its O to an inhibitor's H", "shortest_distances_Å": {"its Ru to the face's Ru": 2.64, "its C to the face's Ru": 2.01}, "height_of_its_Ru_above_the_undisturbed_layer's_highest_heavy_atom_Å": 0.1, "bader_charge_of_the_bound_molecule_e": -1.7}, "reactions": [{"sort": "scission of its Ru–CO bond", "equation": "Ru(chd)(CO)₃ → Ru(chd)(CO)₂* + CO*", "outcome": "DFT converged a saddle, which in the learned potential leads from the whole precursor to the products. On the way in between the inhibitors, the potential found no hump that lay above both its own top of the reaction and a level 1.1 eV under the gas.", "values": [{"quantity": "energy of the saddle, from the layer and the gas apart", "eV": {"r²SCAN+rVV10": -4.44, "optB88-vdW": -3.56, "rev-vdW-DF2": -3.77}, "agreement": "The slab's 3 methods with dispersion agree on the sign, and span 0.88 eV, or 20% of r²SCAN+rVV10's value."}, {"quantity": "barrier, from the bound precursor to the saddle", "eV": {"r²SCAN+rVV10": 0.05, "optB88-vdW": 0.05, "rev-vdW-DF2": 0.07}, "agreement": "The slab's 3 methods with dispersion span 0.02 eV, about a value near zero."}, {"quantity": "that top less the same reaction's on the clean face, each from its own reactants apart, in its own cell and at its own best site, which needn't be the same one", "eV": {"r²SCAN+rVV10": -0.37, "optB88-vdW": -0.33, "rev-vdW-DF2": -0.33}, "agreement": "The slab's 3 methods with dispersion agree on the sign, and span 0.04 eV, or 11% of r²SCAN+rVV10's value."}, {"quantity": "reaction energy with all the products on the surface, from the layer and the gas apart", "eV": {"r²SCAN+rVV10": -4.88, "optB88-vdW": -4.07, "rev-vdW-DF2": -4.27}, "agreement": "The slab's 3 methods with dispersion agree on the sign, and span 0.81 eV, or 17% of r²SCAN+rVV10's value."}], "states": [{"state": "the reaction's top", "energy_eV": -4.44, "lengths_Å": {"Ru127–C144": 2.65, "C144–Ru81": 1.91}, "height_of_its_Ru_above_the_undisturbed_layer's_highest_heavy_atom_Å": 0.1, "bonded_neighbours_Å": {"Ru81": "C144 1.91, 9 Ru at 2.65 to 2.79", "Ru127": "C142 1.97, C146 2.03, C132 2.15, C131 2.18, C133 2.20, C130 2.27, Ru85 2.67, Ru90 2.69, Ru89 2.93", "C144": "O145 1.21, Ru81 1.91, Ru86 2.21, Ru90 2.51"}, "bader_charges_e": {"Ru81": 0.11, "Ru127": 0.67, "C144": 0.54}, "work_function_eV": 3.87, "dipole_e_Å": 1.09}, {"state": "the products on the surface", "energy_eV": -4.88, "lengths_Å": {"Ru127–C144": 3.74, "C144–Ru81": 2.02}, "height_of_its_Ru_above_the_undisturbed_layer's_highest_heavy_atom_Å": 0.0, "bonded_neighbours_Å": {"Ru81": "C144 2.02, 9 Ru at 2.62 to 2.80", "Ru127": "C142 1.97, C146 1.99, C132 2.16, C131 2.17, C133 2.22, C130 2.27, Ru85 2.61, Ru90 2.68, Ru89 2.91", "C144": "O145 1.21, Ru81 2.02, Ru82 2.07, Ru86 2.18"}, "bader_charges_e": {"Ru81": 0.09, "Ru127": 0.62, "C144": 0.55}, "work_function_eV": 4.02, "dipole_e_Å": 0.97}], "positions_Å": {"the reaction's top": "Ru81 10.87 3.11 12.49; Ru84 16.21 3.11 12.28; Ru85 13.52 3.03 12.32; Ru86 9.44 5.49 12.32; Ru89 14.80 5.43 12.49; Ru90 12.09 5.51 12.36; Ru94 13.52 7.81 12.32; Ru127 13.05 4.35 14.59; C128 14.84 4.14 17.10; C129 14.31 2.71 16.92; C130 13.02 2.69 16.14; C131 12.03 3.68 16.39; C132 12.51 5.01 16.57; C133 13.92 5.14 16.44; H134 14.93 4.40 18.16; H135 15.84 4.22 16.68; H136 14.12 2.24 17.90; H137 15.05 2.09 16.42; H138 12.67 1.73 15.78; H139 10.97 3.47 16.31; H140 11.83 5.85 16.65; H141 14.31 6.15 16.36; C142 14.75 3.61 13.91; O143 15.80 3.13 14.40; C144 10.48 4.35 13.89; O145 9.85 4.94 14.74; C146 13.25 6.26 13.91; O147 13.34 7.38 14.46"}}], "not_searched": ["No further reaction was searched, since in the learned potential the precursor reacts freely with the face itself."], "note_on_the_rates": "The bound precursor hardly leaves at these temperatures, so its metal is taken up however slowly it then reacts.", "rates": {"celsius": [150, 250, 350], "gas_pressure_Pa": 10, "log10_collisions_with_a_site_per_second": [4.2, 4.2, 4.1], "the_whole_molecule": {"vibrations": "estimated", "entropy_of_adsorption_J_per_mol_K_at_250_C_and_1_bar": -246, "desorption": {"log10_prefactor_per_second_at_250_C": 20.8, "arrhenius_activation_energy_eV_at_250_C": {"r²SCAN+rVV10": 4.42, "rev-vdW-DF2": 3.76, "optB88-vdW": 3.53}, "log10_rate_constant_per_second": {"r²SCAN+rVV10": [-31.8, -21.7, -14.9], "rev-vdW-DF2": [-24.1, -15.5, -9.7], "optB88-vdW": [-21.2, -13.2, -7.8], "spread": [10.6, 8.5, 7.1]}}, "log10_share_of_sites_taken_if_it_did_not_react": {"r²SCAN+rVV10": [0.0, 0.0, 0.0], "rev-vdW-DF2": [0.0, 0.0, 0.0], "optB88-vdW": [0.0, 0.0, 0.0], "spread": [0.0, 0.0, 0.0]}}, "reactions": [{"equation": "Ru(chd)(CO)₃ → Ru(chd)(CO)₂* + CO*", "note": "By r²SCAN+rVV10 at 350 °C its product mostly falls back, so its rate rests on the assumed further step, and would be higher if that is quicker, as when its parts move apart on the metal or one of them desorbs.", "vibrations": "estimated", "over_its_transition_state_from_the_bound_molecule": {"log10_prefactor_per_second_at_250_C": 12.9, "arrhenius_activation_energy_eV_at_250_C": {"r²SCAN+rVV10": 0.04, "rev-vdW-DF2": 0.05, "optB88-vdW": 0.03}, "log10_rate_constant_per_second": {"r²SCAN+rVV10": [12.4, 12.5, 12.6], "rev-vdW-DF2": [12.2, 12.3, 12.4], "optB88-vdW": [12.5, 12.6, 12.6], "spread": [0.3, 0.3, 0.2]}}, "log10_reverse_rate_constant_per_second": {"r²SCAN+rVV10": [7.5, 8.5, 9.1], "rev-vdW-DF2": [6.8, 7.9, 8.6], "optB88-vdW": [6.6, 7.7, 8.5], "spread": [0.9, 0.8, 0.6]}, "log10_rate_of_first_reaching_its_product_per_site_per_second": {"r²SCAN+rVV10": [4.2, 4.2, 4.1], "rev-vdW-DF2": [4.2, 4.2, 4.1], "optB88-vdW": [4.2, 4.2, 4.1], "spread": [0.0, 0.0, 0.0]}, "log10_rate_per_site_per_second": {"r²SCAN+rVV10": [4.1, 3.8, 3.4], "rev-vdW-DF2": [4.2, 4.0, 3.6], "optB88-vdW": [4.2, 4.1, 3.8], "spread": [0.1, 0.3, 0.4]}}]}}, "run_times": ["annealing of the layer with the learned potential PET-MAD and D3(BJ), 2 runs (126 to 139 atoms): 431 to 497 s each on 16 vCPUs (AMD EPYC).", "search for the precursor's poses on the layer with the learned potential PET-MAD and D3(BJ), 2 runs (147 to 160 atoms): 804 to 828 s each on 16 vCPUs (AMD EPYC).", "search for the precursor's reaction in the layer with the learned potential PET-MAD and D3(BJ), 2 runs (147 to 160 atoms): 2,485 to 2,584 s each on 16 vCPUs (AMD EPYC, Intel Xeon).", "r²SCAN+rVV10 relaxation of a molecule in the DFT code, with the learned potential PET-MAD choosing the steps (21 atoms): 39 s on 8 vCPUs (AMD EPYC).", "r²SCAN+rVV10 single point of a molecule in the DFT code, with a search for lower electronic states (21 atoms): 40 s on 8 vCPUs (AMD EPYC).", "r²SCAN+rVV10 relaxation, with the learned potential PET-MAD choosing the steps, 10 runs (126 to 160 atoms): 87 to 1,874 s each on 16 vCPUs (AMD EPYC, Intel Xeon).", "anneals by molecular dynamics, and relaxations with a learned potential, and not DFT, 4 runs (147 to 160 atoms): 138 to 190 s each on one shared H100.", "r²SCAN+rVV10 single point, with a search for lower electronic states, 9 runs (126 to 160 atoms): 1,710 to 6,384 s each on 16 vCPUs (AMD EPYC, Intel Xeon).", "r²SCAN+rVV10 search for a saddle in the DFT code, with the learned potential PET-MAD choosing the steps, 3 runs (147 to 160 atoms): 412 to 1,917 s each on 16 vCPUs (AMD EPYC, Intel Xeon).", "rev-vdW-DF2 single point, with a search for lower electronic states, 9 runs (126 to 160 atoms): 833 to 1,661 s each on 16 vCPUs (AMD EPYC, Intel Xeon).", "optB88-vdW single point, with a search for lower electronic states, 9 runs (126 to 160 atoms): 849 to 2,940 s each on 16 vCPUs (AMD EPYC, Intel Xeon).", "rev-vdW-DF2 single point of a molecule in the DFT code, with a search for lower electronic states (21 atoms): 34 s on 8 vCPUs (AMD EPYC).", "optB88-vdW single point of a molecule in the DFT code, with a search for lower electronic states (21 atoms): 30 s on 8 vCPUs (AMD EPYC)."]}